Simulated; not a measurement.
{"formula": "La5Ir2Sb", "space_group": "I4/mcm", "property": "magnetic ground state among collinear orders", "method": {"name": "r²SCAN", "program": "dft", "known_error": "On metals with no moment on V to Ni or in an f shell in our tests, it told rightly whether a magnet has a net moment or is an antiferromagnet in 4 of 7, gave moments to 7 of 18 that have no magnetic order, and made weak magnets' moments several times too large. Its competing phases and elements may have used any of our builds. Put on one zero, their energies agreed within 0.13 meV per atom in nine of ten, but about one magnetic run in fifty ended in another state."}, "notes": ["The values with spin–orbit coupling rest on a further run, with no atom moved and the spins started along c. All the others leave it out.", "This is the lowest state found from nine collinear starts."], "caution": "Some of these results are doubtful; see the notes after them.", "structure": {"cell": {"a": 8.178, "c": 13.947}, "sites": [["La", "4c", 0, 0, 0], ["La", "16l", 0.1586, 0.6586, 0.133], ["Ir", "8h", 0.3579, 0.8579, 0], ["Sb", "4a", 0, 0, 0.25]], "relaxed_in": "r²SCAN", "starting_structure": "a calculated one from the Alexandria database"}, "values": {"magnetic_order": "ferromagnetic", "kind_of_order_is_decided_in_this_method": false, "net_moment_μB_per_formula_unit": 0.39, "magnetisation_T": 0.019, "spin_polarisation_at_fermi_level_percent": -12, "with_spin_orbit": {"net_spin_moment_μB_per_formula_unit": 0.43}, "without_it_on_the_same_k_points": {"net_spin_moment_μB_per_formula_unit": 0.42}}, "ground_state": {"method": "r²SCAN", "program": "dft", "energy_above_hull_meV_per_atom": 23}, "notes_on_the_results": {"notes": ["Its moments are too faint for the states to be ranked, so the kind of order isn't decided.", "The polarisation is averaged over about 0.1 eV, and is negative since it favours the minority spin.", "The moment lies between the atoms. DFT often gives a metal weak moments that the real one lacks, so this one's may not be real."]}}